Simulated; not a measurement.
{"formula": "ScZr3C4", "space_group": "P2/c", "property": "optical response and colour of a metal", "method": {"name": "r²SCAN", "program": "dft", "known_error": "In our tests on 21 metals, its reflectance near 633 nm missed the measured one by 4 percentage points in the median, but by 19 to 28 in copper, TiN and AuAl₂, and in an earlier test by 38 in VN."}, "notes": ["The spectrum is that of independent particles, without local fields or spin–orbit coupling. The free electrons' damping isn't calculated, but taken as 0.1 eV. The transitions between bands are smeared by 0.1 eV, and their lifetimes, which would smooth peaks and dips, are left out.", "A reflectance is a flat surface's at normal incidence, and the colour is that of its mirror reflection in daylight. They and ε are means over polarisations. The film is free-standing and has that mean ε, and the sunlight is AM1.5G. The sphere is far smaller than the wavelength, and a value for a range is a mean over photon energy.", "The lowest plasmon is taken as the first energy at which ε₁ rises through zero with an ε₂ under 2, or under 5 if that zero is sharp. The strongest peak of energy loss can lie far higher. Over 8 eV ε₁ often grazes zero, so the plasmon can be many eV wide, and another zero could have counted. Its energy hasn't been tested against measurement."], "structure": {"cell": {"a": 5.759, "b": 6.65, "c": 5.762, "beta": 109.52}, "sites": [["Sc", "2e", 0, 0.1241, 0.25], ["Zr", "2e", 0, 0.6265, 0.25], ["Zr", "2f", 0.5, 0.3736, 0.25], ["Zr", "2f", 0.5, 0.8764, 0.25], ["C", "4g", 0.2502, 0.3766, 0.5019], ["C", "4g", 0.2538, 0.1271, 0.9989]], "relaxed_in": "r²SCAN", "starting_structure": "a calculated one from the Alexandria database"}, "values": {"unscreened_plasma_energy_of_free_electrons_eV": 4.85, "least_unscreened_plasma_energy_over_polarisations_eV": 4.78, "polarisation_of_plasmon_and_onset": "none, as they are those of the mean ε", "lowest_plasmon_eV": 14.46, "interband_onset_eV": null, "reflectance_percent": {"450 nm": 38, "550 nm": 45, "633 nm": 49, "650 nm": 50}, "permittivity_at_633_nm": {"ε1": -2.0, "ε2": 12}, "interband_ε2": {"0.5 eV": 38, "0.75 eV": 21, "1 eV": 22, "1.25 eV": 20, "1.5 eV": 15, "2 eV": 12, "3 eV": 8.3, "5 eV": 7.7}, "plasmonic_quality_−ε1/ε2_at_633_nm": 0.16, "colour_CIELAB": {"L*": 73, "a*": 1, "b*": 7, "C*": 8}, "sunlight_absorbed_by_an_opaque_piece_percent": 45, "daylight_through_a_10_nm_film_percent": 38, "width_of_hyperbolic_range_eV": 0.0, "absorption_of_a_small_sphere_in_water_um2_per_um3": {"400 to 700 nm": 23, "700 to 1350 nm": 7.8}, "mean_interband_ε2_from_800_to_2500_nm": 22}, "ground_state": {"method": "r²SCAN", "program": "dft", "energy_above_hull_meV_per_atom": 53, "magnetic_order": "none"}, "notes_on_the_results": {"notes": ["The free electrons' plasma energy is 4.85 eV (4.9 at 44° from c, 4.9 at 24° from a and 4.8 along b). The mean ε₁ first rises through zero at 2.45 eV, but with an ε₂ of 9.9 that is too damped to count as a plasmon. The lowest zero that is sharp, or has little loss, is the plasmon at 14.46 eV.", "Up to 8 eV, the mean ε₂ of the transitions between bands has a local peak of 8.9 at 6.4 eV. It is already over 1 at 0.3 eV, the lowest energy that is looked at, so no onset is given. A clear window, in which it stays under 1 just above the plasmon, is looked for only where the plasmon lies under 5 eV.", "The absorption of a small sphere of it in water has no strong, clear peak between 0.5 and 5 eV. The sphere's plasmon needs ε₁ near −3.5 and a small ε₂.", "From 7.53 eV to 7.82 eV, ε₁ is negative for one polarisation and positive for another, and that is the widest of several such stretches. But to count as hyperbolic it has to be larger in size than ε₂ in both, and no such range is 0.05 eV wide. Within that stretch it comes nearest at 7.72 eV, where ε is −0.33 + 6.4i at 26° from a and 0.51 + 6.3i along b."]}, "run_times": {"this_property": ["r²SCAN single point with independent-particle optics (16 atoms, 300 k-points, 150-point k-mesh for the optics, 170 bands, k·p interpolation between the k-points): 43 s on 16 vCPUs (AMD EPYC)."]}}